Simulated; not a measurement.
{"formula": "MnO2", "space_group": "R-3m", "property": "magnetic ground state among collinear orders", "method": {"name": "r²SCAN+U+rVV10 (U = 1.7 eV on Mn)", "program": "dft", "known_error": "On oxides and halides with a U in our tests, it told rightly whether a magnet has a net moment or is an antiferromagnet in 158 of 184, missed measured ordered moments by 0.3 μB on average, and gave an order to 10 of 11 that really have none. Its competing phases and elements may have used any of our builds. Put on one zero, their energies agreed within 0.13 meV per atom in nine of ten, but about one magnetic run in fifty ended in another state."}, "notes": ["The moments are spins alone, and a site's is that within a sphere whose radius is about 0.4 of its atom's shortest bond.", "In our tests on oxides, the gap in r²SCAN with a U missed measured ones by 0.5 eV on average, and was about as often too wide as too narrow."], "caution": "Some of these results are doubtful; see the notes after them.", "structure": {"cell": {"a": 2.865, "c": 13.233}, "sites": [["Mn", "3a", 0, 0, 0], ["O", "6c", 0, 0, 0.2619]], "relaxed_in": "r²SCAN+U+rVV10 (U = 1.7 eV on Mn)", "starting_structure": "a calculated one from the Open Quantum Materials Database"}, "values": {"magnetic_order": "ferromagnetic", "kind_of_order_is_decided_in_this_method": false, "net_moment_μB_per_formula_unit": 3.0, "magnetisation_T": 1.12, "site_moments_μB": {"Mn": 2.7, "O": -0.05}, "list_of_orders": [{"order": "spins opposed in none of the Mn–Mn pairs at 2.86 Å and all at 4.71 Å", "energy_meV_per_magnetic_atom": -0.1}, {"order": "spins opposed in none of the Mn–Mn pairs at 2.86 Å and half at 4.71 Å", "energy_meV_per_magnetic_atom": 0.0}, {"order": "parallel spins", "energy_meV_per_magnetic_atom": 0}, {"order": "spins opposed in 1/3 of the Mn–Mn pairs at 2.86 Å and 2/3 at 4.71 Å", "energy_meV_per_magnetic_atom": 10.3}]}, "measured": ["Measured on MnO2 (rutile, P42/mnm): ordered moment 2.34 μB (for Mn, neutron scattering).", "Measured on MnO2 (P42/mnm): ordered moment 2.34 μB (for Mn)."], "ground_state": {"method": "r²SCAN+U+rVV10", "program": "dft", "energy_above_hull_meV_per_atom": 71}, "notes_on_the_results": {"notes": ["By their coarse meshes of k-points, the list's energies can be several meV off.", "The crystal's relaxation began in space group C2/m with 3 atoms in the primitive cell, and ended within 0.03 Å of the higher symmetry of space group R-3m.", "The crystal lies 71 meV per atom above another structure of this formula, a measured one (COD 1514234) in space group P4_2/mnm.", "The magnetic order is undecided, since the lowest states are too close to rank with confidence. One of them has opposed spins and no net moment, and the values are for another.", "No state is clearly lower than this one, of those found from 11 collinear starts. The list's distances and energies, per Mn, are from rougher runs with fewer k-points, on the structure relaxed from parallel spins. With the two compared states relaxed and with the full k-points, the best other state lies 0.1 meV per Mn lower. That is so slight that parallel spins are shown by convention. The gap depends on the order: in r²SCAN+U+rVV10 and on the same k-points, another state, with opposed spins and no net moment, has a gap that is 0.24 eV wider. The list leaves out further states, from +10.5 up."]}}